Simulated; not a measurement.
{"formula": "LaMg11Ag", "space_group": "C2/m", "property": "electric field gradients and quadrupole couplings", "method": {"name": "r²SCAN", "program": "dft", "known_error": "In our tests on 74 crystals, 83 quadrupole couplings of various elements lay typically 10% from the measured ones, and within 25% four times in five, though small ones can be far off."}, "notes": ["The gradients are for atoms at rest. Vzz is the tensor's principal value of largest size. A coupling is the size of eQVzz/h, for the isotope's tabulated quadrupole moment Q (Stone, IAEA, INDC(NDS)-0833, 2021). A site's number counts its element's sites in the structure's order."], "caution": "Some of these results are doubtful; see the notes after them.", "values": {"sites": {"La": {"Vzz_1e21_V_per_m2": 2.9, "asymmetry": 0.14, "Vzz_axis": "at 32° to its shortest bond (to Mg)", "isotope": "139La", "quadrupole_coupling_size_MHz": 14.5, "highest_NQR_line_MHz": 3.09}, "Mg1": {"Vzz_1e21_V_per_m2": 0.61, "asymmetry": 0.87, "isotope": "25Mg", "quadrupole_coupling_size_MHz": 2.95, "highest_NQR_line_MHz": 0.797}, "Mg2": {"Vzz_1e21_V_per_m2": 0.59, "asymmetry": 0.19, "isotope": "25Mg", "quadrupole_coupling_size_MHz": 2.84, "highest_NQR_line_MHz": 0.847}, "Mg3": {"Vzz_1e21_V_per_m2": 0.6, "asymmetry": 0.76, "isotope": "25Mg", "quadrupole_coupling_size_MHz": 2.91, "highest_NQR_line_MHz": 0.801}, "Mg4": {"Vzz_1e21_V_per_m2": 0.42, "asymmetry": 0.47, "isotope": "25Mg", "quadrupole_coupling_size_MHz": 2.0, "highest_NQR_line_MHz": 0.576}, "Ag": {"Vzz_1e21_V_per_m2": -2.68, "asymmetry": 0.2}}}, "structure": {"cell": {"a": 5.746, "b": 14.529, "c": 7.755, "beta": 110.81}, "sites": [["La", "2a", 0, 0, 0], ["Mg", "2c", 0, 0, 0.5], ["Mg", "4e", 0.25, 0.25, 0], ["Mg", "8j", 0.1011, 0.3949, 0.2196], ["Mg", "8j", 0.1814, 0.1732, 0.3571], ["Ag", "2d", 0, 0.5, 0.5]], "relaxed_in": "r²SCAN", "starting_structure": "a calculated one from the Alexandria database"}, "ground_state": {"method": "r²SCAN", "program": "dft", "energy_above_hull_meV_per_atom": 0, "magnetic_order": "none"}, "notes_on_the_results": {"notes": ["At Mg1, Mg2, Mg3, Mg4 and Ag, a coarser mesh of k-points may change the gradient by up to a quarter, or by 0.04 × 10²¹ V/m² where it is small.", "Where the asymmetry is near 1, Vzz's sign and axis say little."]}, "run_times": {"this_property": ["r²SCAN single point with electric field gradients, 2 runs (13 atoms): 13 s (375 k-points) and 24 s (768 k-points) on 16 vCPUs (AMD EPYC)."]}}